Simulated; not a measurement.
{"series": "Loss of dmae from M(dmae) as a radical, in the gas", "what_changes": "the central atom, M", "about": "These values are gathered from the members' own records, and the series may have further members that aren't given here. A pair of members is compared in the methods that have both. The methods disagree on it if two put it in opposite orders, each by more than any stated margin, and it's otherwise too close to tell if one is within that margin. Signs are counted likewise. A percentage is null where the mean size is within the margin. Agreement between methods doesn't show that they're right.", "quantities": [{"quantity": "the reaction's enthalpy at 298 K, in kJ/mol", "methods_and_checks": [{"for": ["Li(dmae)", "Ga(dmae)", "In(dmae)"], "about": "Single points, in Gaussian bases, on PBE0-D3(BJ) structures, with shared vibrational and spin–orbit terms. CCSD(T) is in a triple-zeta basis, with MP2's correction to quadruple zeta. A member may never have been made. The check that follows covers only the members that are marked as within it. On 36 measured main-group bond enthalpies (nearly all to H, halogens or alkyls, and none of them to Ga or In), ωB97M-V is off by a mean of 10 kJ/mol (3.1%), and passes the marks that were set beforehand."}, {"for": ["Cu(dmae)", "Ag(dmae)"], "about": "Single points, in Gaussian bases, on PBE0-D3(BJ) structures, with shared vibrational and spin–orbit terms. CCSD(T) is in a triple-zeta basis, with MP2's correction to quadruple zeta. A member may never have been made. The check that follows covers only the members that are marked as within it. On 30 measured transition metals' bond enthalpies (nearly all to F, Cl or methyl, and none of them to Zr or Hf), ωB97M-V is off by a mean of 18 kJ/mol (4.8%), and passes the marks that were set beforehand."}], "members": [{"member": "Li(dmae)", "ωB97M-V": 416.4, "PBE0-D3(BJ)": 382.2, "r²SCAN-D4": 369.3, "ωB97M(2)": 412.6, "CCSD(T)": 428.1}, {"member": "Cu(dmae)", "note": "ωB97M-V's reaction energy is 39 kJ/mol below CCSD(T)'s 347 (both electronic), so the main value is unsure. The DFT code warned of Cu in CCSD(T) (reference not lowest), so that method's value is less sure.", "ωB97M-V": 302.2, "PBE0-D3(BJ)": 265.9, "r²SCAN-D4": 277.1, "ωB97M(2)": 322.5, "CCSD(T)": 341.6}, {"member": "Ag(dmae)", "ωB97M-V": 223.5, "PBE0-D3(BJ)": 184.6, "r²SCAN-D4": 184.2, "ωB97M(2)": 223.6, "CCSD(T)": 230.9}, {"member": "Ga(dmae)", "ωB97M-V": 425.6, "PBE0-D3(BJ)": 405.4, "r²SCAN-D4": 399.7, "ωB97M(2)": 438.0, "CCSD(T)": 441.3}, {"member": "In(dmae)", "note": "In has a degenerate ground state, whose spin–orbit lowering (about 19 kJ/mol to first order) is treated only roughly, and may be missed in part or wholly. Every method shares that error.", "ωB97M-V": 368.2, "PBE0-D3(BJ)": 346.3, "r²SCAN-D4": 340.7, "ωB97M(2)": 379.0, "CCSD(T)": 382.4}], "agreement": {"margin": 4.0, "all methods": {"on_each_member's_sign": {"agree": 5, "disagree": 0}, "on_each_pair's_order": {"agree": 10, "disagree": 0}}, "PBE0-D3(BJ) against ωB97M-V": {"on_each_member's_sign": {"agree": 5, "disagree": 0}, "on_each_pair's_order": {"agree": 10, "disagree": 0}, "mean_difference": -30.3, "mean_absolute_difference_as_percent_of_the_mean_size": 8.7, "mean_absolute_difference_in_changes_between_members_as_percent_of_their_mean_size": 10.0}, "r²SCAN-D4 against ωB97M-V": {"on_each_member's_sign": {"agree": 5, "disagree": 0}, "on_each_pair's_order": {"agree": 10, "disagree": 0}, "mean_difference": -33.0, "mean_absolute_difference_as_percent_of_the_mean_size": 9.5, "mean_absolute_difference_in_changes_between_members_as_percent_of_their_mean_size": 11.1}, "ωB97M(2) against ωB97M-V": {"on_each_member's_sign": {"agree": 5, "disagree": 0}, "on_each_pair's_order": {"agree": 10, "disagree": 0}, "mean_difference": 7.96, "mean_absolute_difference_as_percent_of_the_mean_size": 2.7, "mean_absolute_difference_in_changes_between_members_as_percent_of_their_mean_size": 11.7}, "CCSD(T) against ωB97M-V": {"on_each_member's_sign": {"agree": 5, "disagree": 0}, "on_each_pair's_order": {"agree": 10, "disagree": 0}, "mean_difference": 17.7, "mean_absolute_difference_as_percent_of_the_mean_size": 5.1, "mean_absolute_difference_in_changes_between_members_as_percent_of_their_mean_size": 13.1}}}]}